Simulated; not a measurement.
{"formula": "KAsF6", "space_group": "R-3", "property": "Seebeck coefficient against doping and temperature", "of": {"carriers": "holes"}, "method": {"name": "Boltzmann equation at a constant relaxation time, on HSE06's bands with spin–orbit coupling, as our own script fitted them to its levels and r²SCAN's", "program": "The DFT code and BoltzTraP2 26.3.1", "known_error": "In our only tests with gaps over 1 eV in r²SCAN, on three oxides and TiCoSb, whose gaps reach 2.2 eV, it fell short of all 14 measured coefficients, typically by a third."}, "notes": ["BoltzTraP2 interpolated the bands from 87 k-points that symmetry leaves distinct, and misses further points near the edges by about 1 meV.", "Each mass is that of one parabolic band with as many holes and the same conductivity or Seebeck coefficient.", "The values without an axis are for grains of all orientations side by side.", "While one sign of carrier conducts, the coefficient depends on how the relaxation time changes with energy, and not on its length. The second set of values has scattering in proportion to the density of states, which in doped crystals missed measurements by more, nearly always falling short, and sometimes had the wrong sign.", "Doping only moves the Fermi level in the static crystal's bands, which is crude at 10²¹ per cm³. Phonon drag and polarons are left out, and whether the crystal can be so doped or so heated isn't calculated.", "The remaining notes are on the crystal's structure and ground state.", "The gap of a halide in r²SCAN is typically 25 to 35% too narrow, by our tests."], "caution": "Some of these results are doubtful; see the notes after them.", "values": {"net_doping_per_cm3": [1e+18, 1e+19, 1e+20, 1e+21], "seebeck_coefficient_microvolt_per_K": {"300 K": [782, 584, 387, 197], "600 K": [872, 674, 476, 280], "900 K": [916, 718, 520, 322]}, "seebeck_coefficient_with_scattering_by_density_of_states_microvolt_per_K": {"300 K": [712, 514, 317, 130], "600 K": [816, 618, 420, 226], "900 K": [881, 683, 485, 290]}, "seebeck_coefficient_by_axis_microvolt_per_K": {"a": {"300 K": [781, 583, 386, 195], "600 K": [868, 670, 472, 276], "900 K": [913, 715, 516, 319]}, "c": {"300 K": [786, 588, 391, 203], "600 K": [885, 687, 489, 294], "900 K": [926, 728, 530, 332]}}, "conductivity_over_relaxation_time_1e18_per_ohm_m_s": {"300 K": [0.0023, 0.023, 0.23, 2.1], "600 K": [0.0013, 0.013, 0.13, 1.3], "900 K": [0.00096, 0.0096, 0.096, 0.93]}, "conductivity_over_relaxation_time_by_axis_1e18_per_ohm_m_s": {"a": {"300 K": [0.0027, 0.027, 0.27, 2.5], "600 K": [0.0015, 0.015, 0.15, 1.4], "900 K": [0.0011, 0.011, 0.11, 1.1]}, "c": {"300 K": [0.0015, 0.015, 0.15, 1.3], "600 K": [0.00092, 0.0092, 0.092, 0.88], "900 K": [0.00071, 0.0071, 0.07, 0.69]}}, "fermi_level_below_the_valence_band_top_eV": {"300 K": [-0.17, -0.12, -0.05, 0.01], "600 K": [-0.42, -0.3, -0.18, -0.06], "900 K": [-0.68, -0.5, -0.33, -0.14]}, "conductivity_mass_in_electron_masses": {"300 K": [12, 12, 12, 13], "600 K": [21, 21, 21, 22], "900 K": [29, 29, 29, 30]}, "seebeck_mass_in_electron_masses": {"300 K": [9.4, 9.4, 9.4, 9.4], "600 K": [9.4, 9.4, 9.4, 9.4], "900 K": [8.8, 8.8, 8.8, 8.7]}, "highest_power_factor_over_relaxation_time_1e10_W_per_m_K2_s": {"300 K": 8.1, "600 K": 9.9, "900 K": 9.7}, "doping_at_that_power_factor_per_cm3": {"300 K": 1e+21, "600 K": 1e+21, "900 K": 1e+21}, "seebeck_coefficient_at_that_power_factor_microvolt_per_K": {"300 K": 197, "600 K": 280, "900 K": 322}, "gap_of_these_bands_eV": 8.15}, "structure": {"cell": {"a": 7.303, "c": 7.17}, "sites": [["K", "3a", 0, 0, 0], ["As", "3b", 0, 0, 0.5], ["F", "18f", 0.0682, 0.2181, 0.6421]], "relaxed_in": "r²SCAN", "starting_structure": "a measured one from the Crystallography Open Database"}, "ground_state": {"method": "r²SCAN", "program": "dft", "energy_above_hull_meV_per_atom": 0, "magnetic_order": "none"}, "notes_on_the_results": {"notes": ["The holes are so heavy that they may hop rather than move in bands, which the calculation assumes.", "The bands are r²SCAN's, corrected by a fit to HSE06's own levels at 57 k-points. Near the edges the fit misses a point that is left out of it by about 2 meV, on average.", "The bands have a gap of 8.15 eV, against a gap of 6.55 eV in r²SCAN with spin–orbit coupling.", "Within 0.3 eV of their top, the valence bands have maxima at Γ (one valley), at the zone-boundary point k = (0.5, 0.5, 0) (3 valleys, 0.10 eV lower), at a point near k = (0.14, 0.23, 0.74) (6 valleys, 0.14 eV lower) and at a point near k = (0, 0, 0.89) (2 valleys, 0.20 eV lower). Here k is in the reciprocal axes of the conventional cell. Valleys with a barrier of under 15 meV between them count as one.", "The highest power factor is sought among the dopings of 10¹⁷ to 10²¹ per cm³ that give the coefficient the carriers' own sign, and leave the Fermi level within 0.5 eV of the gap. At 300, 600 and 900 K it is still rising at one of those limits."]}, "run_times": {"this_property": ["r²SCAN+SOC single point with band energies, 2 runs (8 atoms, 100 k-points): 9 s (bands at 59 k-points) and 9 s (bands at 48 k-points) on 16 vCPUs (AMD EPYC).", "r²SCAN+SOC single point with band energies (8 atoms, 100 k-points, bands at 12 k-points): 19 s on 4 vCPUs (Intel Xeon).", "Gaussian-process model of a hybrid's correction to the bands, 3 runs: 1 to 2 s each on 4 vCPUs (Intel Xeon), summing to 5 s.", "HSE06+SOC single point with band energies, 2 runs (8 atoms, 54 k-points, light settings): 32 s (bands at 20 k-points) and 51 s (bands at 25 k-points) on 16 vCPUs (AMD EPYC).", "BoltzTraP2, band interpolation and Boltzmann transport (8 atoms, 10 bands, 87 irreducible k-points): 7 s on 4 vCPUs (Intel Xeon).", "BoltzTraP2, band interpolation and search for valleys (8 atoms, 10 bands, 87 irreducible k-points): 3 s on 4 vCPUs (Intel Xeon).", "Together these used 29 vCPU-minutes."]}}